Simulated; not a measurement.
{"formula": "BaMoF5", "space_group": "C2/c", "property": "magnetic ordering temperature, exchange couplings and magnons", "method": {"name": "r²SCAN+U (U = 2.7 eV on Mo) fit to collinear orders' energies, with a classical Monte Carlo", "program": "The DFT code and UppASD 6.0.2", "known_error": "On oxides and fluorides with a U it was mostly too low, and came within a quarter of the measured ordering temperature for 7 of 9 in our first test but only 1 of 11 in a second, where it gave 0.1 to 2 times the measured one, and it was far too high for a ferromagnetic iodide."}, "notes": ["These values belong to the calculated collinear order, which may well not be the real one, and another order would have others.", "The couplings are from the energies of collinear orders, with the relaxed crystal held. 16 runs were made, in cells of up to 28 atoms. The k-meshes have 16 to 45 points.", "The model leaves out anisotropy, which can hold a collinear order against a small gain.", "The Curie–Weiss temperature is much rougher than an ordering temperature, and can have the wrong sign where couplings compete.", "A coupling's neighbours are the number of such pairs that an atom of its first site has, on average.", "With the same couplings, quantum spins S would have mean-field and Curie–Weiss temperatures (S + 1)/S times as large as these classical ones.", "With a U the couplings and magnons may still be too strong. Classical spins order too low, which can hide that in the temperature.", "The remaining notes are on the crystal's structure and ground state.", "The gap in r²SCAN+U may be too narrow, but a U on Mo or W can also open a gap in a crystal that is really a metal.", "r²SCAN+U can choose the wrong magnetic order, or give one to a crystal that really has none."], "caution": "Some of these results are doubtful; see the notes after them.", "structure": {"cell": {"a": 10.001, "b": 7.269, "c": 8.281, "beta": 114.44}, "sites": [["Ba", "4e", 0, 0.4558, 0.25], ["Mo", "4a", 0, 0, 0], ["F", "4e", 0, 0.067, 0.25], ["F", "8f", 0.0095, 0.2823, 0.9725], ["F", "8f", 0.2225, 0.019, 0.6128]], "relaxed_in": "r²SCAN+U (U = 2.7 eV on Mo)", "starting_structure": "a calculated one from the Alexandria database"}, "values": {"neel_temperature_K": null, "mean_field_temperature_K": null, "curie_weiss_temperature_K": -19, "model_keeps_the_order": false, "magnon_bandwidth_meV": null, "mean_spins_with_what_they_induce_μB": {"Mo": 3.0}, "chief_couplings": [{"pair": "Mo–Mo", "distance_Å": 4.14, "neighbours": 2, "spins": "opposed", "J_meV": -2.6}, {"pair": "Mo–Mo", "distance_Å": 6.18, "neighbours": 8, "spins": "half opposed", "J_meV": 0.02}, {"pair": "Mo–Mo", "distance_Å": 7.27, "neighbours": 2, "spins": "parallel", "J_meV": 0.0}, {"pair": "Mo–Mo", "distance_Å": 8.28, "neighbours": 2, "spins": "parallel", "J_meV": 0.04}, {"pair": "Mo–Mo", "distance_Å": 8.37, "neighbours": 4, "spins": "opposed", "J_meV": 0.0}]}, "ground_state": {"method": "r²SCAN+U", "program": "dft", "energy_above_hull_meV_per_atom": 45, "magnetic_order": "antiferromagnetic"}, "notes_on_the_results": {"notes": ["They are fitted to E = −Σ J e·e over pairs of unit vectors, so a positive J favours parallel spins. There are 7 couplings, out to 8.4 Å, which take in those of longer bonds. The fit misses the energies by 0.00 meV per spin, where those energies span 5.3 meV per spin.", "All of one atom's couplings add up to: Mo +5.27 meV. In such a sum each counts as positive where it favours this order. In the model, parallel spins lie 5.1 meV per spin above this order, with the structure held.", "Cooled in UppASD, the model ends in another collinear order, 0.03 meV per spin below this order. That gain is 1.2% of the cooled state's energy. In that state the Mo–Mo pairs at 6.18 Å that are opposed in this order have a mean cosine of +1.00, and the Mo–Mo pairs at 6.18 Å that are parallel in this order have a mean cosine of −1.00.", "In a classical Monte Carlo (UppASD) the cooled state orders at 2.8 K, against 21 K in mean field. Since that state isn't the collinear order that was calculated, neither of its temperatures is given as a value. Its couplings of over a twentieth of the strongest join the spins only into chains. The Monte Carlo's figure then rests on what little holds the order together, and on the shape of the sample that was simulated, so it isn't given as a value. Whether and where the real crystal orders would also depend on quantum fluctuations and on the anisotropy, which is left out.", "The remaining notes are on the crystal's structure and ground state.", "The crystal lies 45 meV per atom above another structure of this formula, one built by analogy with a form of BaCrF₅, in space group P2_12_12_1."]}, "run_times": {"this_property": ["r²SCAN+U single point, 15 runs (spin-polarised): from 8 s (14 atoms, 45 k-points) to 20 s (28 atoms, 24 k-points) on 16 vCPUs (AMD EPYC), summing to 3.7 min.", "r²SCAN+U single point (14 atoms, 45 k-points, spin-polarised): 16 s on 4 vCPUs (AMD EPYC).", "UppASD, classical Heisenberg Monte Carlo temperature scan with the model's ground state (2 spins and 18 couplings per cell, supercells of some thousands of spins): 33 s on 16 vCPUs (AMD EPYC).", "Together these used 70 vCPU-minutes."]}}